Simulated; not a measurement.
{"formula": "LaGa2", "space_group": "P6/mmm", "property": "plasma frequency and Fermi velocity", "method": {"name": "r²SCAN", "program": "The DFT code and BoltzTraP2 26.3.1", "known_error": "In our tests on 28 metals, its plasma frequencies missed the measured ones by 13% in the median and were mostly too high, most of all in the magnets Fe and FeSn, at 1.7 and 2.6 times the measured."}, "notes": ["BoltzTraP2 interpolated the bands from 216 irreducible k-points. The sums over the Fermi surface are at 300 K, without spin–orbit coupling. The plasma frequency is Drude's, unscreened. All electrons are taken to have one mean free path λ, which isn't calculated. Correlations that make electrons heavier are left out."], "values": {"plasma_frequency_eV": 3.89, "rms_fermi_velocity_1e5_m_per_s": 5.52, "resistivity_times_mean_free_path_1e-16_ohm_m2": 18.6, "lowest_plasma_frequency_eV": 3.3, "highest_plasma_frequency_eV": 4.15, "resistivity_times_mean_free_path_along_best_axis_1e-16_ohm_m2": 16.6, "resistivity_times_mean_free_path_along_worst_axis_1e-16_ohm_m2": 24.3}, "structure": {"cell": {"a": 4.296, "c": 4.49}, "sites": [["La", "1a", 0, 0, 0], ["Ga", "2d", "1/3", "2/3", 0.5]], "relaxed_in": "r²SCAN", "starting_structure": "a measured one from the Crystallography Open Database"}, "ground_state": {"method": "r²SCAN", "program": "dft", "energy_above_hull_meV_per_atom": 0, "magnetic_order": "none"}, "notes_on_the_results": {"notes": ["The plasma frequency is 4.15 eV in the ab plane and 3.30 along c, with a root mean square of 3.89.", "The resistivity times λ is 16.6 × 10⁻¹⁶ Ω m² in the ab plane and 24.3 along c, with a harmonic mean of 18.6."]}, "run_times": {"this_property": ["r²SCAN single point with band energies, 3 runs (3 atoms, 9×9×9 k-mesh): from 5 s (bands at 96 k-points) to 10 s (bands at 216 k-points) on 4 vCPUs, summing to 23 s.", "BoltzTraP2, band interpolation and Boltzmann transport, 2 runs (3 atoms, 3 bands): 5 s (96 irreducible k-points) and 5 s (216 irreducible k-points) on 4 vCPUs (AMD EPYC).", "Together these used 2.2 vCPU-minutes."]}}